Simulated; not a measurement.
{"step": "Ru(cyclo[C(CH(CH3)2)CHCHC(CH2)CHCH])* → Ru* + cyclo[C(CH(CH3)2)CHCHC(CH2)CHCH]*", "face": "Ru(0001)", "about": "Part of a network of reactions for the thermal atomic layer deposition of Ru on itself. The slab was cut from the crystal at rev-vdW-DF2's lattice (a = 2.711, c = 4.276 Å), and is 6.4 Å thick, with its lowest 50% of atoms held. In rev-vdW-DF2's tests of this slab with Cl, CO and an adatom, a finer k-mesh than the energies' moved an energy of adsorption by up to 0.01 eV (0.5%), a wider cell (where the site was the same) by 0.01 eV (0.6%), and more held layers by 0.07 eV (3.3%), where the percentages are of those energies' mean size.", "method": "Plane-wave PAW DFT in our DFT code. rev-vdW-DF2 made the structures and vibrations, from starts that learned potentials proposed, and r²SCAN+rVV10, optB88-vdW and RPBE are single points on those structures. optB88-vdW is close kin to rev-vdW-DF2, so their agreement shows little, and RPBE has no dispersion, so it binds large fragments too weakly. A star marks what is adsorbed. Each fragment is alone in its cell on a clean face, where a film that grows is crowded and rough. Energies are electronic, with no zero-point energy unless they say so. The slab is Ru100, with its lowest 50 atoms held, in a cell of 1.59 nm² by 25 Å, with a dipole correction. Its k-mesh is 2×2 shifted for structures and 3×3 shifted for energies, which are extrapolated from a Gaussian smearing of 0.2 eV. Each energy had a search for lower electronic states. rev-vdW-DF2's also tested for a magnet, and the other methods have spin only where it found one. Wavenumbers are with the slab held still, so by the reduced mass the stretch of a bond to one of its atoms is too low, by up to about half where that atom is much the lighter. Reactants and products are each at their lowest found, and apart, from runs that aren't among those timed here. Atoms count as bonded within 1.22 times the sum of their covalent radii plus 0.1 Å, and hollows of different stacking aren't told apart.", "search": "The learned potential PET-MAD began 32 scans, and refined the lowest, which it also tried at 24 other places. Another learned potential climbed from 32 copies of the lowest tops. DFT tried 3 of the lowest paths, and a lower one may exist. Moves between sites and conformers are taken to be faster than the step. One calculator jumped between all these structures, which is the likely cause of any warning on its trajectory's energy.", "known_errors": ["Against 15 barriers of small molecules on Ru, Rh, Ir and NiAl, derived from measurements (three are those of functionals that match molecular beams, one of them RPBE), the mean absolute error was 0.41 eV (46% of the mean size) in rev-vdW-DF2, 0.50 (55%) in r²SCAN+rVV10, 0.35 (39%) in optB88-vdW and 0.16 (18%) in RPBE. On average rev-vdW-DF2 put the 7 from the gas 0.56 eV (77%) too low, the 5 splittings on the surface 0.29 eV (31%) too low and the 3 recombinations 0.28 eV (22%) too high. In rev-vdW-DF2, 29 differences between them of over 0.2 eV (0.87 on average) were 58% off, and 86% had the right sign. So rev-vdW-DF2 missed our pass mark (0.2 eV and 25%, with differences under 50% off and 85% right in sign). RPBE met it. Trends between faces are barely tested. No measured case had a halogen, a precursor or a large ligand, or was on Mo or a silicide.", "In all 26 whole reactions that were checked against tabulated enthalpies (of metal halides, carbonyls and RuO₄), all four methods put the way from the gaseous precursor to the film too far uphill, by a mean 1.6 to 1.9 eV a molecule (47% to 57% of the mean size). Their spread doesn't show this error, and how it's shared among the steps is unknown.", "A random 162 steps were searched again on PET-MAD alone, about three times as hard and from another seed. In rev-vdW-DF2 its top was over 0.1 eV lower (about 14% of a typical barrier) in 24, and that much higher in 11. Only 10 of the lower ones were converged saddles that lead to the products, and those were at most 0.5 eV lower.", "As a test of the program alone, VASP made r²SCAN+rVV10 single points on the same structures for 1099 steps of smaller fragments without spin. Its barriers differed from our DFT code's by a mean 0.004 eV (0.6% of their mean size), and by at most 0.03."], "outcome": "The top is a saddle that was converged on DFT's forces, with a negative curvature along its mode. DFT relaxations from its two sides gave the structures before and after it. Those could stop at 0.05 eV/Å, so either may be a shelf and no true minimum.", "top_above_the_reactants_eV": {"rev-vdW-DF2": 0.33, "r²SCAN+rVV10": 0.38, "optB88-vdW": 0.34, "RPBE": 0.37, "range": "0.05 eV, 14% of their mean size (0.05 eV without RPBE)"}, "reaction_energy_eV": {"rev-vdW-DF2": -0.38, "r²SCAN+rVV10": -0.4, "optB88-vdW": -0.39, "RPBE": -0.37, "range": "0.03 eV, 8% of their mean size (0.02 eV without RPBE)", "signs": "agree"}, "rates": {"about": "By transition-state theory, at kT/h over the highest in free energy of the top and the two sides, with no tunnelling, diffusion or count of equivalent paths. Where two fragments meet, a constant is per site, and is to be multiplied by both coverages. The adsorbate's atoms vibrate harmonically on a rigid slab, with imaginary modes and those under 50 cm⁻¹ raised to that, which understates the entropy of what is loosely bound.", "°C": [200, 300, 400], "forward": {"rev-vdW-DF2_zero_point_change_to_the_top_eV": -0.03, "rev-vdW-DF2_prefactor_over_the_top_at_300_°C_per_s": "4.5e+12", "log10_rate_constant_per_s": {"rev-vdW-DF2": [9.4, 10.0, 10.4], "r²SCAN+rVV10": [8.9, 9.6, 10.0], "optB88-vdW": [9.4, 10.0, 10.4], "RPBE": [9.0, 9.7, 10.1], "range": [0.5, 0.4, 0.4], "range_without_RPBE": [0.5, 0.4, 0.4]}}, "backward": {"rev-vdW-DF2_zero_point_change_to_the_top_eV": -0.06, "rev-vdW-DF2_prefactor_over_the_top_at_300_°C_per_s": "7.0e+12", "log10_rate_constant_per_s": {"rev-vdW-DF2": [5.8, 7.1, 8.0], "r²SCAN+rVV10": [5.1, 6.5, 7.5], "optB88-vdW": [5.7, 7.0, 7.9], "RPBE": [5.6, 6.9, 7.8], "range": [0.7, 0.6, 0.5], "range_without_RPBE": [0.7, 0.6, 0.5]}}}, "in_rev-vdW-DF2": {"apart": {"Ru(cyclo[C(CH(CH3)2)CHCHC(CH2)CHCH])*": "Ru to 3 Ru; C to 1 Ru (×5)", "Ru*": "Ru to 3 Ru", "cyclo[C(CH(CH3)2)CHCHC(CH2)CHCH]*": "C to 1 Ru (×5)"}, "along_the_path": {"before": {"eV_against_the_top_on_the_structures_mesh": -0.02, "parting_Ru1–C2_Å": 2.1, "bonded": "Ru to 4 Ru; C to 1 Ru (×4); C to 2 Ru"}, "top": {"eV_against_the_top_on_the_structures_mesh": 0.0, "parting_Ru1–C2_Å": 2.15, "bonded": "Ru to 4 Ru; C to 1 Ru (×5); C to 2 Ru"}, "after": {"eV_against_the_top_on_the_structures_mesh": -0.47, "parting_Ru1–C2_Å": 3.48, "bonded": "Ru to 3 Ru; C to 1 Ru (×5); C to 2 Ru"}}, "at_the_top": {"bonds_to_the_slab_Å": {"Ru1–Ru(s)": [2.31, 2.36, 2.76, 3.11], "C2–Ru(s)": [2.52], "C6–Ru(s)": [2.15], "C8–Ru(s)": [2.49, 2.53], "C10–Ru(s)": [2.15], "C21–Ru(s)": [2.52], "C23–Ru(s)": [2.17]}, "own_bonds_Å": {"Ru1–C2": 2.15, "C2–C5": 1.47, "C5–C6": 1.44, "C6–C8": 1.45, "C8–C10": 1.45, "C10–C11": 1.53, "C11–C13": 1.54, "C11–C17": 1.52, "C10–C21": 1.45, "C5–C23": 1.46, "C21–C23": 1.45}, "bader_charge_e": -0.49, "bader_charges_e": {"Ru1": 0.09, "C2": -0.23, "C5": -0.05, "C6": -0.12, "C8": -0.15, "C10": -0.09, "C11": 0.08, "C13": 0.02, "C17": 0.02, "C21": -0.12, "C23": -0.11}, "work_function_eV": {"clean": 5.29, "with_it": 4.28}, "d_band_centre_of_the_bonded_atoms_when_clean_eV": -1.46, "largest_move_of_a_slab_atom_Å": 0.17, "wavenumbers_cm-1": "66i 32 65 74 89 124 139 167 188 200 204 236 254 300 317 351 366 410 442 482 490 534 564 592 649 693 745 763 787 834 846 873 893 931 942 959 968 1000 1039 1072 1092 1105 1147 1160 1213 1258 1270 1297 1317 1338 1346 1355 1361 1372 1381 1414 1424 1443 1444 2555 2746 2837 2891 2934 2961 2991 3000 3009 3013 3015 3034 3046", "structure_Å": "Ru1 0.00 0.00 1.82; C2 -1.55 1.27 2.60; H3 -2.49 0.79 2.91; H4 -0.79 1.13 3.43; C5 -1.68 2.68 2.24; C6 -0.50 3.51 2.16; H7 0.44 3.10 2.54; C8 -0.62 4.94 2.02; H9 0.29 5.52 2.28; C10 -1.89 5.63 2.20; C11 -1.85 6.87 3.10; H12 -1.04 7.52 2.72; C13 -1.48 6.44 4.54; H14 -2.26 5.78 4.95; H15 -1.39 7.31 5.19; H16 -0.52 5.90 4.56; C17 -3.13 7.69 3.14; H18 -3.98 7.13 3.56; H19 -2.99 8.60 3.75; H20 -3.46 8.05 2.14; C21 -3.06 4.78 2.13; H22 -4.02 5.22 2.42; C23 -2.98 3.34 2.19; H24 -3.83 2.80 2.62; Ru(s) 2.19 -1.30 0.03; Ru(s) 0.90 1.17 0.04; Ru(s) -0.65 -1.41 0.04; Ru(s) -1.91 1.03 0.11; Ru(s) -0.49 3.42 0.01; Ru(s) -1.90 5.80 0.06; Ru(s) -3.27 3.40 0.03"}}, "notes": ["Whatever has over nine atoms other than H is in a wider cell than the rest. Each energy is taken against its own cell's clean slab."], "doubts": ["Some of these results are doubtful; see the notes after them."], "notes_on_the_results": {"doubts": ["Ru(cyclo[C(CH(CH3)2)CHCHC(CH2)CHCH])* has a ring that lies on the slab, and holds its Ru by only one carbon, so it's well on the way to splitting."]}, "run_times": ["a search for a fragment's poses with the learned potential PET-MAD (124 atoms): 1,929 s on 16 vCPUs (AMD EPYC).", "a search for a step's saddles with the learned potential PET-MAD (124 atoms): 2,121 s on 16 vCPUs (AMD EPYC).", "rev-vdW-DF2 search for a saddle and its ends in our DFT code, with the learned potential PET-MAD choosing the steps, 2 runs (124 atoms): 1,246 to 1,491 s each on 16 vCPUs (AMD EPYC).", "rev-vdW-DF2 relaxation of a slab in our DFT code (100 atoms): 82 s on 16 vCPUs (AMD EPYC).", "rev-vdW-DF2 single point on a slab in our DFT code, with a search for lower electronic states, 3 runs (100 to 124 atoms): 47 to 1,032 s each on 16 vCPUs (AMD EPYC).", "r²SCAN+rVV10 single point on a slab in our DFT code, with a search for lower electronic states, 2 runs (100 to 124 atoms): 266 to 568 s each on 16 vCPUs (AMD EPYC).", "optB88-vdW single point on a slab in our DFT code, with a search for lower electronic states, 2 runs (100 to 124 atoms): 78 to 168 s each on 16 vCPUs (AMD EPYC).", "RPBE single point on a slab in our DFT code, with a search for lower electronic states, 2 runs (100 to 124 atoms): 54 to 138 s each on 16 vCPUs (AMD EPYC).", "searches for saddles and their ends with a learned potential, and not DFT (124 atoms): 28 s on one shared H100.", "rev-vdW-DF2 force constants of an adsorbate by finite differences in our DFT code, 4 runs (124 atoms): 1,570 to 1,848 s each on 16 vCPUs (AMD EPYC)."]}